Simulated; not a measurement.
{"formula": "BaPd2Bi2", "space_group": "P2_1/m", "property": "relaxed structure and formation energy", "method": {"name": "r²SCAN+rVV10", "program": "dft", "known_error": "On compounds with a large volume per atom in our tests, it missed measured formation enthalpies by 0.06 eV per atom and volumes by 1.7% on average. Its competing phases and elements may have used one too. Put on one zero, their energies agreed within 0.13 meV per atom in nine of ten, but about one magnetic run in fifty ended in another state."}, "notes": ["A learned potential took the relaxation's first steps, and DFT finished it. No distortion of lower symmetry was looked for, except any that an order of spins or orbitals brings, so the crystal may be unstable against one.", "The values with spin–orbit coupling rest on a further run, with no atom moved. All the others leave it out. In our tests on four compounds of Pb, formation energies lay 0.12 eV per atom below measured enthalpies on average without the coupling, and 0.03 below with it.", "The hull is built from a list of measured and predicted phases of these elements, in the same method. Most of those were relaxed by a learned potential and then loosely by DFT, which in a few left the potential's cell as it was.", "In our tests the cohesive energies of 22 transition metals missed by 0.4 eV per atom on average, and a compound carries its elements' errors in proportion.", "Without spin–orbit coupling, which lowers free atoms of Tl, Pb, Bi and Po, the cohesive energy is too high.", "The states at the Fermi level are averaged over about 0.1 eV.", "A label such as Pd1 counts that element's sites, in the structure's order."], "values": {"formation_energy_eV_per_atom": -0.706, "energy_above_hull_meV_per_atom": 0, "cohesive_energy_eV_per_atom": 3.95, "band_gap_eV": 0.0, "states_at_fermi_level_per_eV_per_atom": 0.48, "unenhanced_sommerfeld_coefficient_mJ_per_K2_per_mol_of_atoms": 1.14, "density_g_per_cm3": 9.8, "volume_Å3_per_atom": 26.03, "magnetic_order": "none", "formation_energy_with_spin_orbit_eV_per_atom": -0.671, "band_gap_with_spin_orbit_eV": 0.0, "states_at_fermi_level_with_spin_orbit_per_eV_per_atom": 0.5, "dimensions_of_bonding": 3, "is_polar": false, "nearest_neighbours_Å": {"Pd–Bi": 2.74, "Ba–Pd": 3.34}, "neighbours": {"Ba": "8 Pd at 3.34 to 3.88 Å and 8 Bi at 3.64 to 3.78 Å [1 more Bi at 3.92 Å]", "Pd1": "5 Bi at 2.77 to 2.82 Å and 4 Ba (2 at 3.75 and 2 at 3.76 Å)", "Pd2": "4 Bi (1 at 2.74, 2 at 2.79 and 1 at 2.84 Å), 2 Pd at 3.09 Å and 4 Ba (1 at 3.34, 2 at 3.58 and 1 at 3.88 Å)", "Bi1": "5 Pd at 2.74 to 2.84 Å and 4 Ba (2 at 3.64 and 2 at 3.78 Å) [1 more Ba at 3.92 Å]", "Bi2": "4 Pd (2 at 2.79, 1 at 2.80 and 1 at 2.82 Å), 4 Bi (2 at 3.45 and 2 at 3.49 Å) and 4 Ba (2 at 3.69, 1 at 3.72 and 1 at 3.77 Å)"}, "lowest_mixture_of_other_formulas": [{"formula": "BaPdBi2", "space_group": "Cmcm", "share_of_atoms": 0.4, "formation_energy_eV_per_atom": -0.762, "structure_is_by_analogy": true}, {"formula": "Ba3Pd4Bi4", "space_group": "Immm", "share_of_atoms": 0.367, "formation_energy_eV_per_atom": -0.769, "structure_is_from": "Alexandria"}, {"formula": "Pd5Bi2", "space_group": "C2/m", "share_of_atoms": 0.233, "formation_energy_eV_per_atom": -0.272, "structure_is_from": "the Materials Project"}], "energy_above_that_mixture_meV_per_atom": -56}, "structure": {"cell": {"a": 4.945, "b": 4.861, "c": 10.833, "beta": 91.46}, "sites": [["Ba", "2e", 0.2395, 0.25, 0.2417], ["Pd", "2e", 0.2513, 0.25, 0.6252], ["Pd", "2e", 0.8065, 0.25, 0.0006], ["Bi", "2e", 0.2881, 0.25, 0.8807], ["Bi", "2e", 0.7469, 0.25, 0.5016]], "relaxed_in": "r²SCAN+rVV10", "before_relaxation": {"source": "a calculated one from the Materials Project", "space_group": "P2_1/m", "cell": {"a": 4.969, "b": 4.913, "c": 10.917, "beta": 91.15}, "sites": [["Ba", "2e", 0.2431, 0.25, 0.2411], ["Pd", "2e", 0.2509, 0.25, 0.6245], ["Pd", "2e", 0.8017, 0.25, 0.0014], ["Bi", "2e", 0.2821, 0.25, 0.8805], ["Bi", "2e", 0.7479, 0.25, 0.501]]}}, "notes_on_the_results": {"notes": ["The formation energy is relative to bcc Ba, fcc Pd (ferromagnetic in r²SCAN+rVV10, unlike the real metal; the moments lower it by about 10 meV per atom) and rhombohedral Bi.", "Only estimates put some other structures of this formula higher, so one may still be lower. They rest partly on a stored DFT result in the DFT code's r²SCAN, shifted by a fit to the scale of the DFT code's r²SCAN+rVV10, and partly on a structure that a learned potential relaxed, and DFT didn't. The nearest are in space groups P4/nmm and I4/mmm, and are estimated to lie about 10 and 45 meV per atom higher.", "The relaxed crystal is itself among the listed phases, one from the Materials Project, and the Materials Project or the COD lists a sample in its space group.", "No lower state came from starting with parallel or opposed spins."]}, "run_times": {"relaxation_and_ground_state": ["r²SCAN+rVV10 single point, 3 runs (10 atoms): from 13 s (120 k-points, light settings) to 17 s (40 k-points, spin-polarised) on 4 vCPUs (AMD EPYC), summing to 44 s.", "r²SCAN+rVV10 single point, 9 runs: from 8 s (10 atoms, 120 k-points, spin-polarised, light settings) to 17 s (20 atoms, 70 k-points, spin-polarised, light settings) on 16 vCPUs (AMD EPYC), summing to 1.9 min.", "r²SCAN+rVV10 relaxation (10 atoms, 144 k-points, 4 steps): 10 s on 16 vCPUs (AMD EPYC).", "r²SCAN+rVV10 single point with band energies (10 atoms, 168 k-points, bands at 244 k-points): 15 s on 16 vCPUs (AMD EPYC).", "r²SCAN+rVV10 single point with density of states (10 atoms, 72 k-points, 576-point k-mesh for the density of states): 12 s on 16 vCPUs (AMD EPYC).", "r²SCAN+rVV10+SOC single point with density of states (10 atoms, 72 k-points, 576-point k-mesh for the density of states): 49 s on 16 vCPUs (AMD EPYC).", "Together these used 56 vCPU-minutes."]}}